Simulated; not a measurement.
{"formula": "GeSb4S7", "space_group": "P2_1/m", "property": "point defect", "of": {"defect": "Sn on Sb's site", "site": ["Sb", "2e", 0.8479, 0.25, 0.4515]}, "method": {"name": "HSE06 supercell at one k-point, with the atoms held where r²SCAN+rVV10 left them after a search in PBEsol, and corrected for its size", "program": "VASP 6.6.1, with our DFT code for the band gap and the permittivities, and pydefect 0.10.1 for the correction", "known_error": "Twenty donors' levels were 0.13 eV from measured ones on average, but the eight deeper than 0.1 eV were 0.3 off and the worst 1.2."}, "notes": ["Only the nearest neighbours are listed, so longer bonds may be left out.", "The remaining notes are on the crystal's structure and ground state.", "The gap in r²SCAN+rVV10 is typically 20 to 30% too narrow, by our tests."], "caution": "The crystal's structure or ground state is in some doubt; see the notes after the results.", "structure": {"cell": {"a": 11.343, "b": 3.814, "c": 13.97, "beta": 104.97}, "sites": [["Ge", "2e", 0.1377, 0.25, 0.2924], ["Sb", "2e", 0.4245, 0.25, 0.8759], ["Sb", "2e", 0.555, 0.25, 0.613], ["Sb", "2e", 0.8378, 0.25, 0.0272], ["Sb", "2e", 0.8479, 0.25, 0.4515], ["S", "2e", 0.0099, 0.25, 0.6088], ["S", "2e", 0.026, 0.25, 0.8923], ["S", "2e", 0.261, 0.25, 0.4617], ["S", "2e", 0.3926, 0.25, 0.0434], ["S", "2e", 0.5409, 0.25, 0.3172], ["S", "2e", 0.7386, 0.25, 0.7524], ["S", "2e", 0.7467, 0.25, 0.1744]], "relaxed_in": "r²SCAN+rVV10", "starting_structure": "a guess, made by putting other elements into another crystal's structure, and relaxing or resizing it with learned potentials"}, "values": {"host_band_gap_eV": 1.63, "stable_charges": [1, -1], "transition_levels": [{"charges": "+1/-1", "above_valence_band_eV": 0.5, "below_conduction_band_eV": 1.13}]}, "ground_state": {"method": "r²SCAN+rVV10", "program": "our DFT code", "energy_above_hull_meV_per_atom": 25, "magnetic_order": "none"}, "notes_on_the_results": {"notes": ["Charges from +1 to −1 were calculated, in a supercell of 72 atoms whose images lie 11.3 Å apart. There, at one mean-value k-point, away from Γ, VASP relaxed ten defect structures with PBEsol, and then, with r²SCAN+rVV10, the best at each charge that the defect held. A relaxation stops, often at its first step in the second functional, once it is predicted to gain under 4 meV more in the first or 8 meV in the second, and that gain is counted. One that runs out of steps may have up to 50 meV left. The size correction (after Kumagai and Oba) uses a static permittivity of 11 to 90 by axis. Of three sites it is on the one that is lowest at a charge of −1, by 0.17 and 0.22 eV in PBEsol. Its other charges were started only there, and on another site its levels may differ. Of the four sites that Sb has, only three were calculated.", "VASP then ran HSE06 on four of the defect's structures and on the perfect cell, with the atoms held. Those are the states that were stable in r²SCAN or might become so, and the hybrid hasn't tested any other charge. The valence-band top is the perfect cell's highest level, moved by r²SCAN's step from its k-point to the true top, and the gap of 1.6 eV is HSE06's by our DFT code. These values leave out spin–orbit coupling, which narrows the ground state's gap by 0.03 eV.", "As the Fermi level rises through the gap, the defect's charge goes from +1 to −1. (+1/−1) lies 0.50 eV above the valence-band top and 1.13 eV below the conduction-band bottom. It takes more than one electron at once (negative U), and there the charge 0 lies 0.15 eV higher.", "Counting from the valence-band top, the study from r²SCAN+rVV10's energies, in the same gap, has (+1/−1) at 0.48 eV.", "At a charge of −1, it has 5 S at 2.67 to 2.87 Å, where Sb had 5 S at 2.47 to 2.77 Å. At a charge of +1, it has 5 S at 2.41 to 2.57 Å, where Sb had 5 S at 2.47 to 2.77 Å, and lies 0.6 Å off the site.", "The remaining notes are on the crystal's structure and ground state.", "Learned potentials relaxed some other structures of this formula and put them higher, and DFT didn't calculate them, so one may still be lower."]}, "run_times": {"this_property": ["Our DFT code, r²SCAN single point (24 atoms, 18 k-points): 16 s on 4 vCPUs (AMD EPYC).", "Our DFT code, r²SCAN single point (24 atoms, 72 k-points): 10 s on 16 vCPUs (AMD EPYC).", "Our DFT code, r²SCAN single point with band energies, 3 runs (24 atoms): from 12 s (42 k-points, bands at 4 k-points) to 15 s (18 k-points, bands at 26 k-points) on 16 vCPUs (AMD EPYC), summing to 42 s.", "Our DFT code, HSE06 single point with band energies (24 atoms, 30 k-points, bands at 4 k-points): 5.1 min on 32 vCPUs (AMD EPYC).", "Our DFT code, r²SCAN DFPT Γ-point phonons, permittivity and Born charges with their ground state (24 atoms, 42 k-points, further k-points of its own for the field's response): 3.6 min on 16 vCPUs (AMD EPYC).", "Our DFT code, r²SCAN DFPT Γ-point phonons with their ground state (24 atoms, 160 k-points): 11 min on 16 vCPUs (AMD EPYC).", "pydefect, finite-size charge corrections, 16 runs: 2 to 4 s each on 4 vCPUs, summing to 46 s.", "Its runs, timed or not, include those on the perfect crystal, and the semilocal search for the defect's structures."]}}